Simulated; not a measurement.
{"series": "Crystals of M(C7H7O2)(allyl)(CO)2 (C7H7O2 is COC([O-])=C1C=CC=C1; allyl is C=C[CH2-])", "what_changes": "the metal M, or the crystal's form", "about": "These values are gathered from the members' own records, and the series may have further members that aren't given here. A pair of members is compared in the methods that have both. The methods disagree on it if two put it in opposite orders, each by more than any stated margin, and it's otherwise too close to tell if one is within that margin. Signs are counted likewise. A percentage is null where the mean size is within the margin. Agreement between methods doesn't show that they're right.", "quantities": [{"quantity": "the static energy of sublimation, in kJ/mol", "methods_and_checks": ["Plane-wave PAW DFT in VASP 6.6.1, at 520 eV, without spin–orbit coupling. rev-vdW-DF2 relaxed the crystal, with its cell and in its starting symmetry unless a mode at Γ proved clearly unstable, and the free molecule. r²SCAN-D4, r²SCAN+rVV10 and, in all but the dearest crystals, PBE0-D4 are single points on those structures. The compound is taken to stay this crystal and to evaporate whole: melting, other crystal forms, the loss of a ligand and decomposition weren't calculated, so a value doesn't show that it can be sublimed. In a check against measurements, rev-vdW-DF2 met our marks for enthalpies and temperatures, but missed our mark for changes between like compounds. They're mostly halides, carbonyls, cyclopentadienyls and β-diketonates, with no amide or alkoxide. Some vibrations, single points and gases' shapes were redone after its first scores. On 69 measured crystals the enthalpy's mean error was 13% in rev-vdW-DF2, 13% in r²SCAN-D4, 19% in r²SCAN+rVV10 and 11% in PBE0-D4, with biases of +8%, +3%, +17% and +3%. Part of that is the measurements', as two of one compound differ by 13% on average, in the 39 that have several. In rev-vdW-DF2 the change between 92 like pairs was off by 14 kJ/mol (81% of its mean size), with the right sign in 40 of the 53 changes of 10 kJ/mol or more. On 29, the kelvins at which a measured pressure is reached were off by 8%, 12%, 8% and 12%, in that order of methods, and the pressures by a mean 1.0, 1.6, 1.0 and 1.7 powers of ten. For the 16 metal-organics, hypothetical packings included, log10 of the calculated pressure over the measured one averaged +1.2, +1.9, +0.1 and +2.4, and 9 M(acac)3's entropies of sublimation were 12 to 20% too high, which r²SCAN+rVV10's high enthalpies offset. Hypothetical packings were off by 24% in 25 enthalpies and 15% in 6 temperatures, in rev-vdW-DF2. The worst temperature, ZrBr4's, was off by -44%."], "members": [{"member": "Mo(C7H7O2)(allyl)(CO)2 in C2/c, COD 4069245", "rev-vdW-DF2": 119.0, "r²SCAN-D4": 110.5, "r²SCAN+rVV10": 126.0, "PBE0-D4": 106.5}, {"member": "W(C7H7O2)(allyl)(CO)2 in C2/c, hypothetical, packed as its analogue in COD 4069245", "rev-vdW-DF2": 124.2, "r²SCAN-D4": 116.4, "r²SCAN+rVV10": 131.9, "PBE0-D4": 114.3}], "agreement": {"margin": 2.0, "all methods": {"on_each_member's_sign": {"agree": 2, "disagree": 0}, "on_each_pair's_order": {"agree": 1, "disagree": 0}}, "r²SCAN-D4 against rev-vdW-DF2": {"on_each_member's_sign": {"agree": 2, "disagree": 0}, "on_each_pair's_order": {"agree": 1, "disagree": 0}, "mean_difference": -8.15, "mean_absolute_difference_as_percent_of_the_mean_size": 6.7, "mean_absolute_difference_in_changes_between_members_as_percent_of_their_mean_size": 13.5}, "r²SCAN+rVV10 against rev-vdW-DF2": {"on_each_member's_sign": {"agree": 2, "disagree": 0}, "on_each_pair's_order": {"agree": 1, "disagree": 0}, "mean_difference": 7.35, "mean_absolute_difference_as_percent_of_the_mean_size": 6.0, "mean_absolute_difference_in_changes_between_members_as_percent_of_their_mean_size": 13.5}, "PBE0-D4 against rev-vdW-DF2": {"on_each_member's_sign": {"agree": 2, "disagree": 0}, "on_each_pair's_order": {"agree": 1, "disagree": 0}, "mean_difference": -11.2, "mean_absolute_difference_as_percent_of_the_mean_size": 9.2, "mean_absolute_difference_in_changes_between_members_as_percent_of_their_mean_size": 50.0}}}]}